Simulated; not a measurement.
{"formula": "PdZrF6", "space_group": "Fm-3m", "property": "band gap", "method": {"name": "HSE06, without phonons or spin–orbit coupling", "program": "dft", "known_error": "In our one test on a magnet of a 4d or 5d metal HSE06's gap was about 2 eV wider than the measured one, and in 44 magnetic insulators of 3d metals it missed by 0.7 eV on average."}, "notes": ["Whether the gap is direct is judged in the zone of the magnetic cell, which is twice as large as the crystal's primitive cell and folds its bands.", "Excitations within a partly filled d shell can absorb light far below this gap.", "The remaining notes are on the crystal's structure and ground state.", "r²SCAN can choose the wrong magnetic order, or give one to a crystal that really has none."], "structure": {"cell": {"a": 8.348}, "sites": [["Pd", "4a", 0, 0, 0], ["Zr", "4b", 0.5, 0.5, 0.5], ["F", "24e", 0.2591, 0, 0]], "relaxed_in": "r²SCAN", "starting_structure": "a calculated one from the Alexandria database"}, "values": {"band_gap_eV": 4.53, "gap_type": "direct", "least_direct_gap_eV": 4.53}, "ground_state": {"method": "r²SCAN", "program": "dft", "energy_above_hull_meV_per_atom": 46, "band_gap_eV": 2.68, "magnetic_order": "antiferromagnetic"}, "notes_on_the_results": {"notes": ["The remaining notes are on the crystal's structure and ground state.", "Another structure of this formula, one from the Materials Project in space group R-3, lies 6 meV per atom below the crystal."]}, "run_times": {"this_property": ["HSE06 single point with band energies (16 atoms, 36 k-points, bands at 3 k-points, spin-polarised): 40 s on 16 vCPUs (AMD EPYC)."]}}